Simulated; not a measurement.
{"formula": "Na3RhF6", "space_group": "P2_1/c", "property": "refractive index and optical absorption", "method": {"name": "r²SCAN by independent particles, moved to HSE06's gap, without excitons, local fields, phonons or spin–orbit coupling", "program": "dft", "known_error": "In our tests on 54 crystals with direct gaps over 1.2 eV, it missed the refractive index measured below the gap by 3% on average, while Abbe numbers were about a quarter too high, and absorption near the edge was often only half the measured."}, "notes": ["If this gap lies between the filled and the empty d levels of Rh, excitations within that shell can absorb light far below it.", "The onsets share the error of HSE06's gap. In our tests on 13 compounds of Ru, Rh or Os without moments, to which it gave under 2.3 eV, HSE06's gap was always wider than the measured one, by 0.35 eV on average.", "The remaining notes are on the crystal's structure and ground state.", "In our tests on compounds of Rh, Ir, Pd, Pt or Au with oxygen or a halogen, the gap in r²SCAN was typically 30 to 50% narrower than HSE06's, which may itself be too wide."], "caution": "Some of these results are doubtful; see the notes after them.", "structure": {"cell": {"a": 5.475, "b": 5.764, "c": 9.57, "beta": 124.2}, "sites": [["Na", "2a", 0, 0, 0], ["Na", "4e", 0.2222, 0.066, 0.7436], ["Rh", "2d", 0.5, 0, 0.5], ["F", "4e", 0.1478, 0.1808, 0.4431], ["F", "4e", 0.2526, 0.7151, 0.4241], ["F", "4e", 0.3956, 0.0611, 0.2682]], "relaxed_in": "r²SCAN", "starting_structure": "a guess, made by putting other elements into another crystal's structure, and relaxing or resizing it with learned potentials"}, "values": {"refractive_index_at_long_wavelengths": 1.5, "electronic_permittivity": 2.24, "refractive_index_at_589_nm": 1.51, "birefringence_at_long_wavelengths": 0.005, "birefringence_at_589_nm": 0.005, "abbe_number": 56, "onset_of_direct_absorption_at_1_per_μm_eV": 4.77, "onset_above_band_gap_eV": 0.09, "onset_of_direct_absorption_at_10_per_μm_eV": 7.92, "direct_absorption_at_589_nm_per_μm": 0, "efficiency_of_an_ideal_solar_cell_0.5_μm_thick_by_direct_absorption_percent": 0.0}, "ground_state": {"method": "r²SCAN", "program": "dft", "energy_above_hull_meV_per_atom": 0, "magnetic_order": "none"}, "notes_on_the_results": {"notes": ["Every transition is moved up by 1.91 eV, which makes the least direct gap 4.68 eV, as in HSE06. That is also its band gap.", "The transition across r²SCAN's least direct gap, at Γ, is forbidden or nearly so: its Kane energy 2|p|²/m is under 0.01 eV. No transition at that point up to 3.0 eV higher has a mean Kane energy of 1 eV.", "The polarisations' onsets lie close together: their spread, from where one reaches 1 per μm to where all do, is 0.01 eV.", "Up to 12 eV, the mean ε₂, smoothed by 0.1 eV, has peaks of 0.25 at 4.9 eV, 3.7 at 8.3 eV and 7.0 at 9.4 eV.", "Spin–orbit coupling, which is left out, narrows the band gap by 0.07 eV, and may move the onsets by as much."]}, "run_times": {"this_property": ["HSE06 single point with band energies (20 atoms, 40 k-points, bands at 4 k-points): 22 s on 16 vCPUs (Intel Xeon).", "r²SCAN single point with independent-particle optics (20 atoms, 72 k-points, 36-point k-mesh for the optics, 152 bands, k·p interpolation between the k-points): 78 s on 4 vCPUs (Intel Xeon).", "r²SCAN single point with independent-particle optics (20 atoms, 72 k-points, 1 k-point for the optics, 41 empty bands): 35 s on 4 vCPUs (Intel Xeon).", "Together these used 13 vCPU-minutes."]}}